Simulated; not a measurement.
{"material": "amorphous SiO₂/largely crystalline HfO₂ with an oxide layer of 50% Nb and 50% Sc, at 10.9×10¹⁴ cations/cm²", "family": "thinner and thicker dipole layers between amorphous silica and largely crystalline hafnia", "design": {"dopant": "Nb", "codopant": "Sc", "share": 50, "cations": 12}, "added_cations_1e14_per_cm2": {"Nb": 5.44, "Sc": 5.44}, "method": "Learned potentials made this structure. NEP89 quenched the two films, and PET-MAD relaxed them, and then, with every mass set to 25 u, melted the middle of the stack at 5000 K, held it at 3200 K for 4.5 ps, cooled it to 1400 K in 9 ps and then to 100 K, and relaxed it. r²SCAN at 500 eV (PAW, Γ point, dipole correction) then relaxed it for up to 12 steps, towards 0.12 eV/Å. Atoms tagged 0 stayed where the potentials put them, and those tagged 2 moved as one body. The undoped stacks' and crystalline oxides' values were calculated beforehand in the DFT code, with the same PAW files. A threshold shift is the vacuum step of a blank, which is the same stack with a layer of HfO₂, less this stack's. The blank's layer has as many cations as this one. What HSE06 adds to the blank is taken from a blank with eight. No cell was tested for whether bonds still join the silica to the hafnia.", "check_against_measurements": "At this dose the method failed its check. With La, Al and Y, mean shifts from the blank were 0.37 V off, where predicting no shift gives 0.29, though the three came out in the measured order. From the stack with no layer, which wasn't the check's zero, they were 0.20 V off. The measured values were interpolated or scaled from other doses, and the other elements and quantities are unchecked at this one. No measured shift was compared for Nb. Measured with Sc alone, in other stacks: −0.05 V for a whole film of its oxide, with fixed charge taken out (Adachi et al., ECS Transactions 11(4), 157, 2007).", "limits": "There is no silicon channel, gate metal or fixed charge, and the layer was put at the interface by hand. The potentials have no explicit long-range electrostatics. PET-MAD's energies favour large dipoles more than r²SCAN's do, so it probably exaggerates differences between layers. The slab's free faces can set its gap. The melt's height is fixed by an assumed volume for each oxide, which the added thickness mostly repeats.", "note": "This is one small glass. Its step scatters from glass to glass by 0.6 to 1.2 V, depending on the layer, so only the mean of many is a prediction. A state's shares are as the DFT code divides it among the atoms, and another division would give other shares.", "zero_of_the_shifts": "The blank only adds HfO₂ to HfO₂, which should shift nothing, yet its vacuum step lies 0.41 ± 0.05 V from that of the stack with no layer, for an unknown cause. So the zero of these shifts is unsure by about that much, and those from the blank were mostly more negative than the measured ones. This layer's mean shift is negative from the blank and positive from the stack with no layer, so the calculation doesn't show which way it moves a threshold.", "threshold_shift_of_all_cells_V": {"mean": -0.199, "standard_error": 0.065, "cells": 128, "mean_from_the_stack_with_no_layer": 0.211}, "r2SCAN": {"vacuum_step_hafnia_less_silica_eV": -0.388, "slab_gap_eV": 2.835, "highest_filled_state_shares": {"O": 0.94, "Si": 0.0, "Hf": 0.06, "Nb": 0.0, "Sc": 0.0}, "lowest_empty_state_shares": {"O": 0.3, "Si": 0.0, "Hf": 0.02, "Nb": 0.64, "Sc": 0.04}, "threshold_shift_V": -1.021, "largest_force_left_eV_per_angstrom": 0.05, "dopants": {"Nb": {"effective_coordination_number": 4.43, "oxygen_bond_angstrom": 1.907, "share_of_its_oxygens_on_Si": 0.16, "share_of_its_oxygens_on_Hf": 0.44}, "Sc": {"effective_coordination_number": 4.39, "oxygen_bond_angstrom": 2.054, "share_of_its_oxygens_on_Si": 0.46, "share_of_its_oxygens_on_Hf": 0.33}}, "Si_O_Si_bridges": 40, "oxygens_on_one_Si": 15, "O_O_bonds": 0}, "structure_from_the_learned_potentials": {"cell_angstrom": [10.5, 10.5, 31.0], "elements": "O O Si O O O O O O O Si O O O Si Si O O Si Si O O Si Si O O Si O Si Si O Si Si Si Si Si O Si Si O Si O Si O O O O O Si O O O O O O Si O O O O O O O Si O O Si O O O O O Hf O O Hf O O O O O Hf Hf Hf O Hf O O O O Hf O O O Hf O O Hf Hf O O O O O O O Hf O O O Hf Hf Hf O O O O O O O O Hf O O O Hf Hf Hf O Hf O Hf O O Hf O O O O Hf Hf Hf O O O Nb O O O O O O O Sc O O Sc Nb O Nb O O Nb Sc Nb O O O O O O O Sc O O Nb O Sc Sc O", "tags": "010111010010110100001001011111000111000000000101000011110111110111111000211212212211112222212211112211211212211121122121221121121222211211221221111111111111111111111111111111111111", "positions_angstrom": [[8.918, 8.432, 8.55], [3.104, 10.248, 12.429], [9.775, 1.052, 7.317], [7.524, 9.897, 10.225], [9.884, 8.331, 10.871], [5.328, 0.575, 11.2], [4.837, 8.443, 8.148], [9.456, 6.71, 13.047], [6.283, 1.078, 8.764], [0.777, 1.049, 6.729], [6.45, 7.908, 12.301], [5.702, 6.305, 5.72], [0.66, 0.399, 11.308], [4.64, 6.485, 10.069], [7.134, 6.383, 6.592], [1.738, 0.91, 15.322], [3.78, 4.45, 5.465], [2.109, 9.531, 5.604], [1.842, 8.138, 6.446], [5.511, 2.351, 8.118], [7.023, 9.084, 13.228], [2.535, 3.349, 7.419], [4.111, 5.93, 6.116], [9.153, 4.165, 10.64], [6.579, 3.515, 7.896], [8.665, 0.736, 13.829], [0.341, 1.539, 10.202], [3.25, 5.829, 12.254], [10.431, 2.323, 17.534], [8.526, 8.704, 10.055], [4.159, 5.885, 7.74], [8.142, 3.76, 7.618], [2.794, 3.078, 8.988], [3.277, 5.482, 13.866], [9.354, 6.92, 11.51], [1.463, 10.274, 12.625], [8.94, 2.442, 7.017], [2.239, 0.499, 6.302], [9.228, 8.556, 6.96], [8.087, 7.658, 6.19], [5.133, 6.892, 8.583], [8.111, 5.044, 6.593], [3.501, 2.99, 6.154], [4.367, 2.756, 9.187], [4.866, 2.257, 6.644], [10.122, 2.848, 10.94], [2.849, 6.98, 5.797], [5.058, 4.223, 11.262], [3.508, 9.333, 8.478], [3.264, 0.193, 7.584], [6.653, 6.576, 8.134], [2.259, 8.384, 8.015], [7.695, 7.495, 11.043], [0.992, 8.822, 13.127], [0.556, 1.853, 16.022], [4.254, 9.88, 11.373], [0.204, 7.961, 6.502], [2.73, 4.461, 9.932], [7.658, 1.733, 11.227], [6.275, 6.5, 12.978], [5.108, 8.532, 11.652], [3.216, 1.571, 15.339], [8.663, 4.085, 9.129], [6.704, 0.797, 10.357], [3.417, 9.69, 10.011], [9.86, 5.644, 10.68], [3.878, 5.221, 10.839], [1.749, 2.021, 9.573], [3.996, 8.57, 16.863], [9.102, 10.183, 6.708], [2.8, 1.732, 5.372], [9.939, 0.973, 8.936], [10.438, 8.087, 25.202], [5.272, 0.008, 21.975], [8.424, 0.168, 21.969], [6.937, 2.839, 25.204], [1.739, 5.2, 21.876], [1.69, 4.132, 25.576], [3.438, 1.364, 23.814], [10.404, 1.822, 20.823], [10.436, 9.338, 23.618], [3.438, 2.838, 25.202], [5.248, 1.297, 20.196], [8.566, 1.328, 20.306], [8.588, 6.77, 18.066], [1.603, 6.297, 19.96], [8.688, 1.693, 25.628], [3.438, 6.615, 23.816], [6.939, 6.614, 23.816], [8.686, 9.382, 25.576], [8.688, 5.502, 24.103], [8.149, 8.078, 20.336], [10.439, 6.616, 23.812], [1.687, 1.691, 25.626], [1.514, 0.822, 20.159], [5.381, 8.02, 21.398], [1.997, 2.621, 21.385], [0.119, 3.639, 21.587], [3.438, 8.088, 25.203], [5.187, 1.692, 25.628], [1.797, 10.274, 21.932], [4.693, 5.745, 17.706], [10.437, 1.365, 23.816], [1.132, 1.914, 18.509], [8.951, 1.765, 18.067], [5.188, 6.942, 25.628], [5.04, 6.589, 20.043], [6.937, 9.337, 23.62], [10.437, 4.089, 23.622], [5.21, 2.748, 21.689], [7.014, 9.239, 21.537], [7.659, 9.875, 14.903], [6.939, 8.087, 25.203], [3.049, 7.556, 20.616], [2.049, 6.866, 18.049], [5.184, 4.132, 25.577], [8.684, 4.134, 25.578], [8.56, 2.98, 21.588], [6.938, 1.365, 23.816], [3.93, 2.787, 19.428], [8.69, 6.941, 25.628], [5.188, 0.251, 24.103], [3.563, 0.243, 20.161], [1.931, 9.616, 18.893], [3.437, 4.088, 23.618], [3.505, 3.891, 21.453], [6.84, 4.001, 21.465], [1.686, 0.252, 24.101], [5.111, 5.319, 21.895], [5.187, 5.502, 24.104], [5.187, 9.382, 25.576], [8.686, 0.253, 24.103], [6.937, 4.087, 23.62], [6.741, 2.861, 13.823], [3.54, 9.28, 21.556], [1.686, 9.382, 25.574], [2.466, 3.988, 16.874], [10.483, 7.44, 19.93], [3.438, 9.336, 23.619], [10.438, 2.838, 25.204], [8.794, 6.148, 20.116], [1.687, 5.502, 24.104], [1.686, 6.942, 25.628], [6.916, 2.577, 19.694], [8.098, 9.525, 17.616], [8.358, 6.899, 16.232], [1.722, 5.564, 14.386], [9.665, 3.356, 13.959], [5.428, 0.898, 18.163], [6.786, 5.941, 15.95], [4.27, 4.175, 14.058], [10.444, 4.855, 19.982], [5.695, 7.821, 18.62], [6.072, 9.557, 17.817], [1.754, 9.91, 15.943], [6.826, 5.423, 19.95], [0.264, 7.412, 14.259], [5.089, 7.039, 16.371], [10.136, 3.863, 17.162], [8.398, 2.396, 13.045], [9.79, 5.946, 15.573], [4.057, 6.599, 14.866], [2.08, 8.664, 17.43], [0.42, 4.16, 15.413], [9.43, 8.805, 18.731], [0.082, 8.436, 17.323], [6.597, 0.872, 15.814], [8.058, 4.204, 11.836], [9.06, 8.41, 15.17], [6.882, 10.436, 19.906], [1.222, 0.877, 13.783], [3.425, 5.135, 19.744], [6.164, 4.567, 12.746], [8.59, 5.458, 21.964], [5.322, 3.261, 16.836], [3.872, 3.985, 17.93], [10.021, 10.292, 19.627], [4.916, 2.43, 15.036], [6.886, 2.039, 17.519], [6.476, 8.412, 16.004]]}, "structure_after_r2SCAN": {"cell_angstrom": [10.5, 10.5, 31.0], "elements": "O O Si O O O O O O O Si O O O Si Si O O Si Si O O Si Si O O Si O Si Si O Si Si Si Si Si O Si Si O Si O Si O O O O O Si O O O O O O Si O O O O O O O Si O O Si O O O O O Hf O O Hf O O O O O Hf Hf Hf O Hf O O O O Hf O O O Hf O O Hf Hf O O O O O O O Hf O O O Hf Hf Hf O O O O O O O O Hf O O O Hf Hf Hf O Hf O Hf O O Hf O O O O Hf Hf Hf O O O Nb O O O O O O O Sc O O Sc Nb O Nb O O Nb Sc Nb O O O O O O O Sc O O Nb O Sc Sc O", "tags": "010111010010110100001001011111000111000000000101000011110111110111111000211212212211112222212211112211211212211121122121221121121222211211221221111111111111111111111111111111111111", "positions_angstrom": [[8.918, 8.432, 8.55], [3.166, 10.236, 12.413], [9.775, 1.052, 7.317], [7.57, 9.918, 10.225], [9.941, 8.354, 10.836], [5.376, 0.582, 11.202], [4.837, 8.443, 8.148], [9.578, 6.7, 13.001], [6.283, 1.078, 8.764], [0.777, 1.049, 6.729], [6.527, 7.918, 12.282], [5.702, 6.305, 5.72], [0.699, 0.388, 11.261], [4.64, 6.498, 10.061], [7.134, 6.383, 6.592], [1.848, 0.919, 15.219], [3.78, 4.45, 5.465], [2.109, 9.531, 5.604], [1.842, 8.138, 6.446], [5.511, 2.351, 8.118], [7.139, 9.087, 13.187], [2.535, 3.349, 7.419], [4.111, 5.93, 6.116], [9.203, 4.187, 10.619], [6.579, 3.515, 7.896], [8.783, 0.746, 13.729], [0.358, 1.538, 10.184], [3.327, 5.824, 12.237], [10.587, 2.324, 17.441], [8.56, 8.719, 10.058], [4.159, 5.885, 7.74], [8.142, 3.76, 7.618], [2.794, 3.078, 8.988], [3.388, 5.496, 13.848], [9.44, 6.932, 11.475], [1.524, 10.28, 12.568], [8.94, 2.442, 7.017], [2.239, 0.499, 6.302], [9.228, 8.556, 6.96], [8.087, 7.658, 6.19], [5.133, 6.892, 8.583], [8.111, 5.044, 6.593], [3.501, 2.99, 6.154], [4.367, 2.756, 9.187], [4.866, 2.257, 6.644], [10.159, 2.856, 10.922], [2.849, 6.98, 5.797], [5.129, 4.232, 11.21], [3.508, 9.333, 8.478], [3.264, 0.193, 7.584], [6.653, 6.576, 8.134], [2.259, 8.384, 8.015], [7.759, 7.501, 11.024], [1.052, 8.831, 13.054], [0.666, 1.847, 15.922], [4.314, 9.876, 11.36], [0.204, 7.961, 6.502], [2.745, 4.455, 9.939], [7.695, 1.779, 11.179], [6.346, 6.507, 12.949], [5.184, 8.538, 11.632], [3.33, 1.566, 15.25], [8.663, 4.085, 9.129], [6.741, 0.816, 10.349], [3.457, 9.692, 10.007], [9.923, 5.66, 10.618], [3.922, 5.21, 10.824], [1.756, 2.013, 9.544], [4.164, 8.636, 16.742], [9.102, 10.183, 6.708], [2.8, 1.732, 5.372], [9.939, 0.973, 8.936], [10.62, 8.132, 25.078], [5.454, 0.048, 21.851], [8.611, 0.198, 21.836], [7.12, 2.884, 25.08], [1.909, 5.248, 21.75], [1.873, 4.177, 25.452], [3.62, 1.408, 23.69], [10.576, 1.945, 20.583], [10.618, 9.383, 23.494], [3.62, 2.882, 25.078], [5.406, 1.331, 20.092], [8.741, 1.369, 20.198], [8.72, 6.825, 17.956], [1.769, 6.336, 19.834], [8.87, 1.738, 25.504], [3.62, 6.659, 23.692], [7.121, 6.658, 23.692], [8.868, 9.427, 25.452], [8.87, 5.546, 23.979], [8.329, 8.122, 20.225], [10.621, 6.661, 23.688], [1.869, 1.736, 25.502], [1.69, 0.868, 20.046], [5.556, 8.07, 21.235], [2.154, 2.653, 21.32], [0.27, 3.702, 21.466], [3.62, 8.133, 25.079], [5.37, 1.736, 25.504], [1.968, 10.303, 21.798], [4.822, 5.73, 17.583], [10.62, 1.41, 23.691], [1.331, 1.915, 18.36], [9.111, 1.761, 17.963], [5.371, 6.986, 25.504], [5.199, 6.606, 19.938], [7.119, 9.382, 23.495], [10.619, 4.134, 23.498], [5.378, 2.793, 21.574], [7.19, 9.285, 21.42], [7.81, 9.888, 14.852], [7.121, 8.131, 25.079], [3.207, 7.589, 20.501], [2.216, 6.911, 17.92], [5.366, 4.177, 25.452], [8.867, 4.178, 25.454], [8.721, 2.992, 21.508], [7.12, 1.409, 23.692], [4.055, 2.8, 19.334], [8.872, 6.986, 25.504], [5.37, 0.296, 23.979], [3.74, 0.249, 20.038], [2.086, 9.671, 18.752], [3.62, 4.133, 23.494], [3.658, 3.922, 21.351], [7.014, 4.03, 21.347], [1.869, 0.297, 23.977], [5.277, 5.364, 21.765], [5.37, 5.547, 23.98], [5.369, 9.427, 25.452], [8.869, 0.298, 23.979], [7.12, 4.132, 23.496], [6.84, 2.878, 13.79], [3.714, 9.308, 21.441], [1.868, 9.427, 25.45], [2.582, 4.003, 16.762], [10.649, 7.479, 19.771], [3.62, 9.381, 23.495], [10.62, 2.882, 25.08], [8.965, 6.195, 19.99], [1.869, 5.547, 23.98], [1.869, 6.986, 25.504], [7.081, 2.612, 19.581], [8.262, 9.556, 17.453], [8.46, 6.927, 16.131], [1.833, 5.579, 14.355], [9.752, 3.378, 13.914], [5.589, 0.936, 18.062], [6.902, 5.949, 15.856], [4.376, 4.185, 14.018], [10.618, 4.907, 19.852], [5.84, 7.812, 18.465], [6.23, 9.59, 17.721], [1.873, 9.898, 15.782], [6.999, 5.461, 19.837], [0.386, 7.425, 14.223], [5.222, 7.07, 16.311], [10.279, 3.867, 17.095], [8.492, 2.42, 13.004], [9.898, 5.955, 15.508], [4.168, 6.624, 14.814], [2.24, 8.704, 17.3], [0.542, 4.189, 15.351], [9.594, 8.851, 18.613], [0.237, 8.469, 17.206], [6.728, 0.889, 15.732], [8.123, 4.236, 11.816], [9.208, 8.424, 15.07], [7.045, 10.457, 19.775], [1.301, 0.917, 13.69], [3.574, 5.158, 19.619], [6.221, 4.573, 12.718], [8.784, 5.484, 21.831], [5.446, 3.258, 16.75], [3.983, 3.987, 17.824], [10.191, 10.318, 19.532], [5.044, 2.414, 14.972], [7.042, 2.083, 17.429], [6.634, 8.416, 15.901]]}, "run_times": ["melt and quench of 2 cells with the learned potential PET-MAD, 64 runs (180 atoms): 2,268 to 5,567 s each on 4 vCPUs (AMD EPYC, Intel Xeon).", "r²SCAN relaxation, 128 runs (180 atoms): 93 to 1,139 s each on 16 vCPUs (AMD EPYC, Intel Xeon).", "HSE06 single point, 4 runs (180 atoms): 490 to 1,133 s each on 16 vCPUs (AMD EPYC, Intel Xeon)."]}